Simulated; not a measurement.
{"formula": "Rb2CuClF3", "space_group": "Aea2", "property": "effective masses", "method": {"name": "r²SCAN without spin–orbit coupling or phonons, as the bare bands' conductivity masses, averaged over each edge's carriers at 300 K", "program": "The DFT code and BoltzTraP2 26.3.1"}, "notes": ["A carrier's mass is the harmonic mean over directions.", "The distance to the next band is the least at one k-point, among the states within 0.1 eV of the edge.", "A density-of-states mass is that of one band with both spins which would hold as many carriers.", "The moments are held in their order, which a real crystal may have lost at 300 K. Another order, even of nearly the same energy, can halve or double a heavy mass.", "Values are capped at 50 mₑ. A heavier mass is only rough, and the interpolation's noise can make it far too light.", "Coordinates of k are in the reciprocal axes of the conventional cell.", "The remaining notes are on the crystal's structure and ground state.", "r²SCAN can choose the wrong magnetic order, or give one to a crystal that really has none."], "caution": "Some of these results are doubtful; see the notes after them.", "structure": {"cell": {"a": 6.285, "b": 6.285, "c": 14.673}, "sites": [["Rb", "4a", 0, 0, 0], ["Rb", "4a", 0, 0, 0.2517], ["Cu", "4a", 0, 0, 0.6217], ["Cl", "4a", 0, 0, 0.7809], ["F", "4a", 0, 0, 0.4925], ["F", "8b", 0.2138, 0.2138, 0.6229]], "relaxed_in": "r²SCAN", "starting_structure": "a calculated one, made by putting other elements into a structure from the Materials Project or the Crystallography Open Database and relaxing it with the learned potential PET-OMat"}, "values": {"electron_mass_mₑ": 17, "electron_masses_by_direction_mₑ": {"along a": 11, "along b": 15, "along c": 41}, "electron_density_of_states_mass_mₑ": 14, "effective_density_of_conduction_states_at_300_K_per_cm3": 1.4e+21, "conduction_bottom_at": "near k = (0, 0.53, 0)", "distance_to_the_next_conduction_band_of_its_spin_eV": 0.0, "distance_to_the_conduction_bottom_of_the_other_spin_eV": 2.76, "hole_mass_mₑ": 5.8, "hole_masses_by_direction_mₑ": {"along a": 3.8, "along b": 3.9, "along c": "over 50"}, "hole_density_of_states_mass_mₑ": 12, "effective_density_of_valence_states_at_300_K_per_cm3": 1.1e+21, "valence_top_at": "zone-boundary point k = (0, 0, 1)", "distance_to_the_next_valence_band_of_its_spin_eV": 0.0, "distance_to_the_valence_top_of_the_other_spin_eV": 0.02}, "ground_state": {"method": "r²SCAN", "program": "dft", "energy_above_hull_meV_per_atom": 36, "magnetic_order": "ferromagnetic", "kind_of_order_is_decided_in_this_method": false}, "notes_on_the_results": {"notes": ["Holes, whose edge lies at the zone-boundary point k = (0, 0, 1): 3.84 mₑ along a, 3.88 along b and 300 along c, with a harmonic mean of 5.75. Their density-of-states mass, that of one band with both spins which would hold as many carriers as all their valleys do, is 12.1 mₑ. At the edge's own wavevector, the next band of its spin lies 0.04 eV lower. Among the states within 0.1 eV of the edge, that vertical distance falls to zero. The other spin's edge lies about 0.02 eV lower.", "HSE06 puts the conduction bottom near k = (0, 0.33, 1), so the electrons' masses may differ from these.", "HSE06 puts the valence top at Γ, so the holes' masses may differ from these.", "The gap of these bands, 2.02 eV, is well under HSE06's, 4.60, but HSE06 can overstate the gaps of such compounds, so either may be the nearer.", "The remaining notes are on the crystal's structure and ground state.", "The magnetic order is undecided, since the lowest states are too close to rank with confidence.", "Without a U, the gap in r²SCAN of a compound with moments on an open d shell can be several times too narrow."], "on_the_method": {"known_error": "We have no test on magnets or on bands as narrow as its electrons' and holes', whose masses depend strongly on the functional, and whose real carriers often hop as small polarons."}}, "run_times": {"this_property": ["r²SCAN single point with band energies, 7 runs (14 atoms, 144 k-points, spin-polarised): from 9 s (bands at 2 k-points) to 87 s (bands at 320 k-points) on 16 vCPUs, summing to 6.8 min.", "BoltzTraP2, band interpolation and Boltzmann transport (14 atoms, 8 bands, 635 irreducible k-points): 18 s on 4 vCPUs (AMD EPYC).", "Together these used 1.8 vCPU-hours."]}}